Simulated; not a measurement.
{"formula": "Tl3Cu3Ta2S8", "space_group": "C2", "property": "point defect", "of": {"defect": "Cu on Ta's site"}, "method": {"name": "r²SCAN+rVV10 supercell at one k-point, searched from several starting structures in PBEsol, corrected for its size, and set against HSE06's band edges", "program": "VASP 6.6.1, with our DFT code for the band edges and the permittivity, and pydefect 0.10.1 for the correction"}, "notes": ["Charges from +2 to −4 were calculated, in a supercell of 64 atoms whose images lie 11.7 Å apart. There, at one mean-value k-point, away from Γ, VASP relaxed 27 defect structures with PBEsol, and then, with r²SCAN+rVV10, the best at each charge that the defect held. A relaxation stops, often at its first step in the second functional, once it is predicted to gain under 4 meV more in the first or 8 meV in the second, and that gain is counted. One that runs out of steps may have up to 50 meV left. The size correction (after Kumagai and Oba) uses a static permittivity of 13.4 to 18.8 by axis.", "The remaining notes are on the crystal's structure and ground state.", "r²SCAN+rVV10 puts Cu's and Ag's filled d levels too high, so such a compound's gap is typically 0.6 to 1.1 eV too narrow, and can close.", "With spin–orbit coupling a gap in r²SCAN+rVV10 is usually too narrow, so it needn't be nearer the real one than the gap without."], "caution": "Some of these results are doubtful; see the notes after them.", "structure": {"cell": {"a": 19.234, "b": 5.514, "c": 7.237, "beta": 96.31}, "sites": [["Tl", "2a", 0, 0, 0], ["Tl", "4c", 0.1785, 0.5091, 0.2071], ["Cu", "2b", 0, 0.747, 0.5], ["Cu", "4c", 0.1263, 0.2452, 0.6808], ["Ta", "4c", 0.1317, 0.7449, 0.6911], ["S", "4c", 0.0383, 0.5094, 0.7564], ["S", "4c", 0.0945, 0.9798, 0.436], ["S", "4c", 0.1663, 1.0016, 0.9319], ["S", "4c", 0.2191, 0.4918, 0.6293]], "relaxed_in": "r²SCAN+rVV10", "starting_structure": "a calculated one from the Materials Project"}, "values": {"host_band_gap_eV": 2.62, "stable_charges": null, "transition_levels": [{"charges": "+2/+1", "above_valence_band_eV": null, "below_conduction_band_eV": null}, {"charges": "+1/0", "above_valence_band_eV": null, "below_conduction_band_eV": null}, {"charges": "0/-1", "above_valence_band_eV": null, "below_conduction_band_eV": null}, {"charges": "-1/-2", "above_valence_band_eV": null, "below_conduction_band_eV": null}, {"charges": "-2/-3", "above_valence_band_eV": null, "below_conduction_band_eV": null}, {"charges": "-3/-4", "above_valence_band_eV": 1.91, "below_conduction_band_eV": 0.71}], "formation_energy_with_fermi_level_at_valence_band_top_eV": {"+2": null, "+1": null, "0": null, "-1": null, "-2": null, "-3": 5.32, "-4": 7.23}, "formation_energy_with_fermi_level_in_mid_gap_eV": null, "growth_for_these_energies": {"favours_the_defect": "most", "chemical_potentials_from_elements_at_0_K_eV": {"Cu": -0.5, "Ta": -4.02}, "in_equilibrium_with": ["solid Tl₃TaS₄ from the Materials Project", "solid TlCu₂S₃ from Alexandria"]}, "opposite_growth": {"chemical_potentials_from_elements_at_0_K_eV": {"Cu": 0.0, "Ta": -2.16}, "in_equilibrium_with": ["elemental Cu", "solid Tl₃TaS₄ from the Materials Project", "solid Tl₂Ta₃S₆ (structure by analogy)"], "adds_to_formation_energy_eV": 1.37}, "unpaired_electrons": {"+2": null, "+1": null, "0": null, "-1": 3, "-2": 2, "-3": 1, "-4": 0}}, "ground_state": {"method": "r²SCAN+rVV10", "program": "our DFT code", "energy_above_hull_meV_per_atom": 0, "magnetic_order": "none"}, "notes_on_the_results": {"notes": ["Aligned by the mean electrostatic potential, HSE06's valence-band top lies 0.49 eV below r²SCAN+rVV10's, and its conduction-band bottom 0.17 eV above r²SCAN+rVV10's, whose gap is 1.96 eV with the supercell's settings. These values leave out spin–orbit coupling, which narrows the ground state's gap by 0.22 eV. Unless it is said below, a deep level stays put while those edges move, so its depth changes by that edge's shift.", "At a charge of −4, it has 4 S at 2.34 to 2.47 Å and 3 Cu at 2.51 to 2.78 Å, where Ta had 4 S at 2.27 to 2.31 Å and 3 Cu at 2.76 Å, and 3 Tl atoms have moved 0.6 to 0.8 Å towards the defect's site. At a charge of −3, with one unpaired electron and 70% of the atoms' spin on three Cu and one S, it has 4 S at 2.31 to 2.38 Å and 3 Cu at 2.52 to 2.83 Å, where Ta had 4 S at 2.27 to 2.31 Å and 3 Cu at 2.76 Å. At a charge of −2, with two unpaired electrons and 76% of the atoms' spin on two Cu and four S, it has 4 S at 2.27 to 2.34 Å and 3 Cu at 2.57 to 2.80 Å, where Ta had 4 S at 2.27 to 2.31 Å and 3 Cu at 2.76 Å. At a charge of −1, with three unpaired electrons and 89% of the atoms' spin on four Cu and four S, it has 4 S at 2.23 to 2.31 Å and 3 Cu at 2.65 to 2.72 Å, where Ta had 4 S at 2.27 to 2.31 Å and 3 Cu at 2.76 Å. At a charge of 0, with two unpaired electrons and 86% of the atoms' spin on four Cu and four S, it has 4 S at 2.22 to 2.27 Å and 3 Cu at 2.37 to 2.68 Å, where Ta had 4 S at 2.27 to 2.31 Å and 3 Cu at 2.76 Å, and lies 0.6 Å off the site, and one S atom has moved 1.1 Å off its site, and two S have formed a bond of 2.15 Å.", "The following capture's numbers are only for information, and aren't settled, since the energy of one of its two charges isn't. At a charge of −1 the defect can capture an electron from the conduction-band bottom, which frees 1.49 eV. The atoms then move, by 4.7 amu^½ Å in mass-weighted distance, and give 0.30 eV to phonons, so the emission peaks at 1.19 eV. Of that relaxation, 0.14 eV is the correction for the cell's size, mostly for the ions' polarisation beyond it. The motion and its forces are only those within the cell. By the forces that set off that motion, the phonons' mean energy is 26 meV. That makes the band 0.21 eV wide at half its height in the cold, and 0.31 eV at 300 K. The classical barrier to capture and the Huang–Rhys factor are too sensitive to the small forces that were left on the initial structure to be given. Any error in HSE06's gap passes into these energies. Stiff modes rule the phonons' mean energy, so a Huang–Rhys factor made from it would be a lower bound. This isn't the light of a transition within Cu's own d or f shells, which wasn't calculated. In our tests in GaN, this method's emission peaks were 0.15 to 0.9 eV too low.", "Where Cu has a partly filled d or f shell, its levels are less sure, since r²SCAN misplaces such a shell. The spin isn't settled, since with three unpaired electrons the charge of +1 lies only about 0.02 eV higher than with one.", "This method gives each carrier all of its band edge's move from r²SCAN to HSE06, or none of it, though a carrier may really take a part. Carriers that several atoms near the defect share are given none, which may leave the calculated state too low at a charge of +2, +1, 0, −1, −2 and −3. So the energy at a charge of +2, +1, 0, −1 or −2 turns on that, and isn't settled. That leaves the list of stable charges, the formation energy in mid-gap and the levels (+2/+1), (+1/0), (0/−1), (−1/−2) and (−2/−3) unsettled.", "With the Fermi level near enough to the conduction-band bottom its energy is below zero, so it would form until it had pushed the Fermi level back.", "The size correction reaches 1.7 eV, so the energy at a charge of −4 is less sure. Its structure at a charge of +2 and +1 isn't described here, and may differ by bonds that are broken or made. Each charge's spin was chosen at a k-point that splits degenerate levels, and in PBEsol unless another came close there, so a higher one may be the true one. Only the nearest neighbours are listed, so longer bonds may be left out. In such a compound of Tl, HSE06's gap may be too wide as well as too narrow, and the levels' depths err with it. The edges' error also passes into the formation energies of charged states, and of those with a shallow or localised carrier.", "With two or more holes, this defect may have a lower structure than the search found, since the atoms around it can then bond or move in more ways than were tried. So the values that this is likeliest to change aren't given, and the others are for the structures that were found."], "on_the_method": {"known_error": "This sort of defect wasn't checked systematically, but donors' levels deeper than 0.1 eV were 0.4 eV from measured ones on average, and anion vacancies' 0.6 eV; formation energies were 0.5 eV off for Schottky and Frenkel pairs, nearly all in halides, and a like calculation of neutral oxygen vacancies was 0.8 eV off."}}, "run_times": {"this_property": ["Our DFT code, r²SCAN single point (16 atoms, 30 k-points): 19 s on 4 vCPUs (AMD EPYC).", "Our DFT code, r²SCAN single point (16 atoms, 135 k-points): 12 s on 16 vCPUs (AMD EPYC).", "Our DFT code, r²SCAN single point with band energies, 2 runs (16 atoms, 30 k-points): 11 s (bands at 27 k-points) and 27 s (bands at 79 k-points) on 16 vCPUs (AMD EPYC).", "Our DFT code, HSE06 single point with band energies (16 atoms, 30 k-points, bands at 2 k-points): 3.1 min on 16 vCPUs (Intel Xeon).", "Our DFT code, r²SCAN single point with band energies (16 atoms, 48 k-points, bands at 4 k-points): 36 s on 4 vCPUs (Intel Xeon).", "Our DFT code, r²SCAN DFPT Γ-point phonons, permittivity and Born charges with their ground state (16 atoms, 48 k-points, further k-points of its own for the field's response): 2.4 min on 16 vCPUs (Intel Xeon).", "Our DFT code, r²SCAN DFPT Γ-point phonons with their ground state (16 atoms, 162 k-points): 4.1 min on 16 vCPUs (Intel Xeon).", "pydefect, finite-size charge corrections, 38 runs: 2 to 5 s each on 4 vCPUs (AMD EPYC), summing to 1.9 min.", "Its runs, timed or not, include those on the perfect crystal, and any on an element, but not those behind its hull of competing phases."]}}